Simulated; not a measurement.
{"material": "amorphous Zr₀.₇Tm₀.₃O₁.₈₅ on 4H-SiC", "family": "amorphous insulators on GaN and silicon carbide", "design": {"channel": "4H-SiC", "host": "Zr", "guest": "Tm", "share": 0.3, "nitrogen": 0}, "what": "one periodic stack of amorphous Zr₀.₇Tm₀.₃O₁.₈₅ and 4H-SiC(0001), with two interfaces", "formula": "Tm10Zr23C120H24O73Si120", "method": "Quenched from the melt with the learned potential PET-MAD, and partly relaxed in r²SCAN (our DFT code) with the channel's inner planes held. The barriers use this stack's line-up, HSE06 edges for the channel, and dielectric-dependent PBE0 edges for the vibrating glass. The channel is two mirrored halves, whose backs are capped with hydrogen and face each other across a gap.", "check_against_measurements": {"summary": "Barriers for holes were compared with 18 photoemission values from three groups, mostly of simple oxides on GaN. A change of insulator within one group's values was 0.63 eV off, against 1.03 eV for predicting no change, but among the metal oxides alone it was hardly better than predicting no change. Barriers for electrons failed the same check (1.6 eV off, no better than no change), and oxynitrides, the interface's own dipole and the other properties are unchecked.", "properties": {"barrier for holes": {"bar": "missed, with an error in a change of 0.63 eV, where 0.5 was allowed and predicting no change gives 1.03", "least_change_taken_as_resolved": "0.65 eV"}}, "failed": {"barrier for electrons": "an error in a change of 1.63 eV, against a bar of 0.50 and 1.60 for predicting no change"}}, "known_limit": "Against 12 measured cases on GaN and SiC, ten of this method's conduction edges were within about 0.8 eV, as often high as low. MgO's was about 3 eV too low, and that of an oxide of Al and Ti 1.5 eV too high. So a change in the barrier for electrons between insulators was no better than predicting none. Where our DFT code holds a lanthanide's 4f shell in the core, it uses pslibrary's PAW files with an added f projector. That projector was set by agreement with VASP, so a repeat in VASP isn't wholly independent.", "caveats": ["The learned potential treated Tm as Lu. DFT has Tm with its 4f shell in the core, so the edges leave out any 4f levels.", "By our own rule, a cell is partly crystallised if its cations' strongest Bragg peak is over half a perfect crystal's. Glassy ones have 0.15 to 0.4 of it, and some lie between.", "The hybrid's gaps of these glasses can miss those of real films by about 2 eV either way. Silica's is 9.9 eV against a measured 8.9 (Afanas'ev and Stesmans, 2000), and MgO's barriers on GaN are 2.3 eV for holes and 0.1 for electrons, against a measured 1.2 and 2.8 (Supardan and colleagues, 2019)."], "quench_ps": 13.8, "partly_crystallised": false, "strongest_bragg_peak_of_the_cations": 0.357, "barriers_ev": {"electrons": 0.46, "holes": 2.126}, "r2scan_gap_at_one_k_point_ev": 2.811, "largest_force_left_ev_angstrom": 0.103, "structure_from_learned_potential": {"lattice_angstrom": [[9.228, 5.328, 0.0], [-9.228, 5.328, 0.0], [0.0, 0.0, 43.776]], "sites_fractional": [["Si", 0.0014, 0.5038, 0.6257], ["Si", 0.1695, 0.8388, 0.6278], ["Si", 0.9985, 0.0017, 0.6247], ["Si", 0.163, 0.3357, 0.6254], ["Si", 0.336, 0.6718, 0.6267], ["Si", 0.3389, 0.171, 0.6256], ["Si", 0.4993, 0.4987, 0.6266], ["Si", 0.6685, 0.8366, 0.6266], ["Si", 0.5027, 0.0059, 0.6267], ["Si", 0.6716, 0.3401, 0.6263], ["Si", 0.8385, 0.6721, 0.6281], ["Si", 0.8315, 0.1673, 0.627], ["C", 0.1701, 0.6723, 0.6127], ["C", 0.3347, 0.0025, 0.6123], ["C", 0.169, 0.1705, 0.6124], ["C", 0.3332, 0.5029, 0.6125], ["C", 0.5008, 0.8374, 0.6124], ["C", 0.5025, 0.3365, 0.6112], ["C", 0.668, 0.6671, 0.6131], ["C", 0.8331, 0.0022, 0.6112], ["C", 0.6673, 0.1701, 0.612], ["C", 0.8369, 0.5062, 0.6121], ["C", 0.0034, 0.8364, 0.6121], ["C", 0.9983, 0.335, 0.6116], ["Si", 0.1674, 0.6681, 0.5689], ["Si", 0.3333, 0.0001, 0.5688], ["Si", 0.1671, 0.1674, 0.5686], ["Si", 0.3333, 0.5008, 0.5687], ["Si", 0.5, 0.8341, 0.5688], ["Si", 0.5005, 0.334, 0.5684], ["Si", 0.6672, 0.6664, 0.5693], ["Si", 0.8329, 0.0002, 0.5685], ["Si", 0.6666, 0.167, 0.5688], ["Si", 0.8338, 0.5014, 0.5689], ["Si", 0.0005, 0.8333, 0.5688], ["Si", 0.9993, 0.3333, 0.5686], ["C", 0.1667, 0.5, 0.5542], ["C", 0.3333, 0.8333, 0.5542], ["C", 0.1667, 1.0, 0.5542], ["C", 0.3333, 0.3333, 0.5542], ["C", 0.5, 0.6667, 0.5542], ["C", 0.5, 0.1667, 0.5542], ["C", 0.6667, 0.5, 0.5542], ["C", 0.8333, 0.8333, 0.5542], ["C", 0.6667, 1.0, 0.5542], ["C", 0.8333, 0.3333, 0.5542], ["C", 0.0, 0.6667, 0.5542], ["C", 0.0, 0.1667, 0.5542], ["Si", 0.1667, 0.5, 0.511], ["Si", 0.3333, 0.8333, 0.511], ["Si", 0.1667, 1.0, 0.511], ["Si", 0.3333, 0.3333, 0.511], ["Si", 0.5, 0.6667, 0.511], ["Si", 0.5, 0.1667, 0.511], ["Si", 0.6667, 0.5, 0.511], ["Si", 0.8333, 0.8333, 0.511], ["Si", 0.6667, 1.0, 0.511], ["Si", 0.8333, 0.3333, 0.511], ["Si", 0.0, 0.6667, 0.511], ["Si", 0.0, 0.1667, 0.511], ["C", 0.1667, 0.6667, 0.4966], ["C", 0.3333, 0.0, 0.4966], ["C", 0.1667, 0.1667, 0.4966], ["C", 0.3333, 0.5, 0.4966], ["C", 0.5, 0.8333, 0.4966], ["C", 0.5, 0.3333, 0.4966], ["C", 0.6667, 0.6667, 0.4966], ["C", 0.8333, 0.0, 0.4966], ["C", 0.6667, 0.1667, 0.4966], ["C", 0.8333, 0.5, 0.4966], ["C", 0.0, 0.8333, 0.4966], ["C", 0.0, 0.3333, 0.4966], ["Si", 0.1667, 0.6667, 0.4535], ["Si", 0.3333, 0.0, 0.4535], ["Si", 0.1667, 0.1667, 0.4535], ["Si", 0.3333, 0.5, 0.4535], ["Si", 0.5, 0.8333, 0.4535], ["Si", 0.5, 0.3333, 0.4535], ["Si", 0.6667, 0.6667, 0.4535], ["Si", 0.8333, 0.0, 0.4535], ["Si", 0.6667, 0.1667, 0.4535], ["Si", 0.8333, 0.5, 0.4535], ["Si", 0.0, 0.8333, 0.4535], ["Si", 0.0, 0.3333, 0.4535], ["C", 1.0, 0.5, 0.4392], ["C", 0.1667, 0.8333, 0.4392], ["C", 0.0, 0.0, 0.4392], ["C", 0.1667, 0.3333, 0.4392], ["C", 0.3333, 0.6667, 0.4392], ["C", 0.3333, 0.1667, 0.4392], ["C", 0.5, 0.5, 0.4392], ["C", 0.6667, 0.8333, 0.4392], ["C", 0.5, 1.0, 0.4392], ["C", 0.6667, 0.3333, 0.4392], ["C", 0.8333, 0.6667, 0.4392], ["C", 0.8333, 0.1667, 0.4392], ["Si", 1.0, 0.5, 0.3959], ["Si", 0.1667, 0.8333, 0.3959], ["Si", 0.0, 0.0, 0.3959], ["Si", 0.1667, 0.3333, 0.3959], ["Si", 0.3333, 0.6667, 0.3959], ["Si", 0.3333, 0.1667, 0.3959], ["Si", 0.5, 0.5, 0.3959], ["Si", 0.6667, 0.8333, 0.3959], ["Si", 0.5, 1.0, 0.3959], ["Si", 0.6667, 0.3333, 0.3959], ["Si", 0.8333, 0.6667, 0.3959], ["Si", 0.8333, 0.1667, 0.3959], ["C", 0.1667, 0.6667, 0.3815], ["C", 0.3333, 0.0, 0.3815], ["C", 0.1667, 0.1667, 0.3815], ["C", 0.3333, 0.5, 0.3815], ["C", 0.5, 0.8333, 0.3815], ["C", 0.5, 0.3333, 0.3815], ["C", 0.6667, 0.6667, 0.3815], ["C", 0.8333, 0.0, 0.3815], ["C", 0.6667, 0.1667, 0.3815], ["C", 0.8333, 0.5, 0.3815], ["C", 0.0, 0.8333, 0.3815], ["C", 0.0, 0.3333, 0.3815], ["H", 0.1667, 0.6667, 0.3571], ["H", 0.3333, 0.0, 0.3571], ["H", 0.1667, 0.1667, 0.3571], ["H", 0.3333, 0.5, 0.3571], ["H", 0.5, 0.8333, 0.3571], ["H", 0.5, 0.3333, 0.3571], ["H", 0.6667, 0.6667, 0.3571], ["H", 0.8333, 0.0, 0.3571], ["H", 0.6667, 0.1667, 0.3571], ["H", 0.8333, 0.5, 0.3571], ["H", 0.0, 0.8333, 0.3571], ["H", 0.0, 0.3333, 0.3571], ["Si", 0.0028, 0.5021, 0.9999], ["Si", 0.1691, 0.834, 0.0001], ["Si", 0.0013, 0.0009, 0.9991], ["Si", 0.1674, 0.3336, 0.0001], ["Si", 0.3372, 0.668, 0.0002], ["Si", 0.3375, 0.1697, 0.9995], ["Si", 0.5009, 0.499, 0.999], ["Si", 0.6708, 0.8366, 0.9996], ["Si", 0.4994, 0.0, 0.0014], ["Si", 0.6693, 0.3375, 0.0005], ["Si", 0.8358, 0.6692, 0.0001], ["Si", 0.8358, 0.1688, 0.0013], ["C", 0.1692, 0.6673, 0.0142], ["C", 0.3337, 0.0017, 0.0146], ["C", 0.1686, 0.167, 0.0137], ["C", 0.3354, 0.5001, 0.014], ["C", 0.5032, 0.8346, 0.0145], ["C", 0.5023, 0.3353, 0.0143], ["C", 0.6671, 0.6674, 0.0136], ["C", 0.836, 0.002, 0.0142], ["C", 0.6682, 0.169, 0.0145], ["C", 0.8364, 0.5024, 0.0143], ["C", 0.0021, 0.8353, 0.0141], ["C", 0.0015, 0.3356, 0.0146], ["Si", 0.1669, 0.6666, 0.0574], ["Si", 0.333, 0.0004, 0.0576], ["Si", 0.1669, 0.1665, 0.0571], ["Si", 0.3339, 0.5, 0.0573], ["Si", 0.5006, 0.8333, 0.0576], ["Si", 0.5002, 0.3337, 0.0575], ["Si", 0.6664, 0.6666, 0.0571], ["Si", 0.8338, 0.0001, 0.0575], ["Si", 0.667, 0.1672, 0.0577], ["Si", 0.834, 0.5004, 0.0575], ["Si", 0.0004, 0.8339, 0.0573], ["Si", 0.0003, 0.334, 0.0577], ["C", 0.1667, 0.5, 0.0718], ["C", 0.3333, 0.8333, 0.0718], ["C", 0.1667, 1.0, 0.0718], ["C", 0.3333, 0.3333, 0.0718], ["C", 0.5, 0.6667, 0.0718], ["C", 0.5, 0.1667, 0.0718], ["C", 0.6667, 0.5, 0.0718], ["C", 0.8333, 0.8333, 0.0718], ["C", 0.6667, 1.0, 0.0718], ["C", 0.8333, 0.3333, 0.0718], ["C", 0.0, 0.6667, 0.0718], ["C", 0.0, 0.1667, 0.0718], ["Si", 0.1667, 0.5, 0.115], ["Si", 0.3333, 0.8333, 0.115], ["Si", 0.1667, 1.0, 0.115], ["Si", 0.3333, 0.3333, 0.115], ["Si", 0.5, 0.6667, 0.115], ["Si", 0.5, 0.1667, 0.115], ["Si", 0.6667, 0.5, 0.115], ["Si", 0.8333, 0.8333, 0.115], ["Si", 0.6667, 1.0, 0.115], ["Si", 0.8333, 0.3333, 0.115], ["Si", 0.0, 0.6667, 0.115], ["Si", 0.0, 0.1667, 0.115], ["C", 0.1667, 0.6667, 0.1294], ["C", 0.3333, 0.0, 0.1294], ["C", 0.1667, 0.1667, 0.1294], ["C", 0.3333, 0.5, 0.1294], ["C", 0.5, 0.8333, 0.1294], ["C", 0.5, 0.3333, 0.1294], ["C", 0.6667, 0.6667, 0.1294], ["C", 0.8333, 0.0, 0.1294], ["C", 0.6667, 0.1667, 0.1294], ["C", 0.8333, 0.5, 0.1294], ["C", 0.0, 0.8333, 0.1294], ["C", 0.0, 0.3333, 0.1294], ["Si", 0.1667, 0.6667, 0.1726], ["Si", 0.3333, 0.0, 0.1726], ["Si", 0.1667, 0.1667, 0.1726], ["Si", 0.3333, 0.5, 0.1726], ["Si", 0.5, 0.8333, 0.1726], ["Si", 0.5, 0.3333, 0.1726], ["Si", 0.6667, 0.6667, 0.1726], ["Si", 0.8333, 0.0, 0.1726], ["Si", 0.6667, 0.1667, 0.1726], ["Si", 0.8333, 0.5, 0.1726], ["Si", 0.0, 0.8333, 0.1726], ["Si", 0.0, 0.3333, 0.1726], ["C", 1.0, 0.5, 0.1868], ["C", 0.1667, 0.8333, 0.1868], ["C", 0.0, 0.0, 0.1868], ["C", 0.1667, 0.3333, 0.1868], ["C", 0.3333, 0.6667, 0.1868], ["C", 0.3333, 0.1667, 0.1868], ["C", 0.5, 0.5, 0.1868], ["C", 0.6667, 0.8333, 0.1868], ["C", 0.5, 1.0, 0.1868], ["C", 0.6667, 0.3333, 0.1868], ["C", 0.8333, 0.6667, 0.1868], ["C", 0.8333, 0.1667, 0.1868], ["Si", 1.0, 0.5, 0.2301], ["Si", 0.1667, 0.8333, 0.2301], ["Si", 0.0, 0.0, 0.2301], ["Si", 0.1667, 0.3333, 0.2301], ["Si", 0.3333, 0.6667, 0.2301], ["Si", 0.3333, 0.1667, 0.2301], ["Si", 0.5, 0.5, 0.2301], ["Si", 0.6667, 0.8333, 0.2301], ["Si", 0.5, 1.0, 0.2301], ["Si", 0.6667, 0.3333, 0.2301], ["Si", 0.8333, 0.6667, 0.2301], ["Si", 0.8333, 0.1667, 0.2301], ["C", 0.1667, 0.6667, 0.2445], ["C", 0.3333, 0.0, 0.2445], ["C", 0.1667, 0.1667, 0.2445], ["C", 0.3333, 0.5, 0.2445], ["C", 0.5, 0.8333, 0.2445], ["C", 0.5, 0.3333, 0.2445], ["C", 0.6667, 0.6667, 0.2445], ["C", 0.8333, 0.0, 0.2445], ["C", 0.6667, 0.1667, 0.2445], ["C", 0.8333, 0.5, 0.2445], ["C", 0.0, 0.8333, 0.2445], ["C", 0.0, 0.3333, 0.2445], ["H", 0.1667, 0.6667, 0.2689], ["H", 0.3333, 0.0, 0.2689], ["H", 0.1667, 0.1667, 0.2689], ["H", 0.3333, 0.5, 0.2689], ["H", 0.5, 0.8333, 0.2689], ["H", 0.5, 0.3333, 0.2689], ["H", 0.6667, 0.6667, 0.2689], ["H", 0.8333, 0.0, 0.2689], ["H", 0.6667, 0.1667, 0.2689], ["H", 0.8333, 0.5, 0.2689], ["H", 0.0, 0.8333, 0.2689], ["H", 0.0, 0.3333, 0.2689], ["O", 0.658, 0.004, 0.9103], ["O", 0.6053, 0.9061, 0.7858], ["O", 0.8351, 0.8699, 0.7134], ["O", 0.3444, 0.1768, 0.9619], ["O", 0.9458, 0.0639, 0.8298], ["O", 0.8391, 0.2746, 0.8508], ["O", 0.6726, 0.3423, 0.9626], ["O", 0.1069, 0.0474, 0.788], ["O", 0.0819, 0.8497, 0.7379], ["Zr", 0.6548, 0.6076, 0.8663], ["O", 0.9564, 0.1516, 0.9067], ["Zr", 0.1248, 0.7201, 0.7636], ["O", 0.3666, 0.3188, 0.7982], ["O", 0.1541, 0.5804, 0.8479], ["O", 0.355, 0.1819, 0.6634], ["Zr", 0.863, 0.2833, 0.7558], ["Zr", 0.0145, 0.3271, 0.9319], ["O", 0.8166, 0.5127, 0.8497], ["Zr", 0.455, 0.3341, 0.9244], ["O", 0.5308, 0.3677, 0.8532], ["O", 0.9964, 0.9948, 0.9614], ["Tm", 0.2195, 0.7057, 0.9281], ["O", 0.0525, 0.744, 0.8093], ["O", 0.7977, 0.794, 0.7833], ["Zr", 0.3599, 0.8536, 0.6964], ["Zr", 0.6922, 0.3256, 0.8713], ["O", 0.1655, 0.4865, 0.9083], ["Zr", 0.6539, 0.1529, 0.9378], ["O", 0.9706, 0.5077, 0.7703], ["Tm", 0.137, 0.7866, 0.8601], ["Zr", 0.9996, 0.8563, 0.6929], ["O", 0.5779, 0.635, 0.7402], ["Tm", 0.548, 0.2099, 0.6954], ["O", 0.1875, 0.293, 0.7576], ["O", 0.6761, 0.3488, 0.6629], ["Zr", 0.4405, 0.7632, 0.8133], ["O", 0.174, 0.8323, 0.9628], ["Zr", 0.5229, 0.028, 0.762], ["Zr", 0.2897, 0.5198, 0.8693], ["O", 0.4249, 0.299, 0.7258], ["Zr", 0.1372, 0.4959, 0.6944], ["O", 0.0162, 0.5105, 0.6627], ["O", 0.4957, 0.4908, 0.961], ["Tm", 0.9613, 0.4764, 0.822], ["O", 0.4797, 0.4838, 0.6644], ["Zr", 0.394, 0.4612, 0.7595], ["Zr", 0.1323, 0.2403, 0.8018], ["Tm", 0.9202, 0.1053, 0.6987], ["O", 0.9985, 0.9315, 0.9028], ["O", 0.0042, 0.5032, 0.9615], ["Zr", 0.7123, 0.8518, 0.7507], ["O", 0.3517, 0.5761, 0.7881], ["O", 0.3292, 0.8182, 0.7778], ["O", 0.6194, 0.9238, 0.8459], ["O", 0.1328, 0.1064, 0.7089], ["O", 0.8392, 0.666, 0.9629], ["O", 0.5467, 0.1327, 0.8488], ["Zr", 0.8568, 0.5411, 0.9312], ["O", 0.8306, 0.0773, 0.7464], ["O", 0.4998, 0.0044, 0.9644], ["O", 0.97, 0.2885, 0.7978], ["O", 0.6674, 0.2074, 0.7338], ["O", 0.9936, 0.9989, 0.6621], ["Zr", 0.2975, 0.2978, 0.6913], ["O", 0.9888, 0.3295, 0.7176], ["Zr", 0.9524, 0.8715, 0.8124], ["O", 0.4373, 0.4924, 0.8998], ["O", 0.8616, 0.6928, 0.6656], ["O", 0.6805, 0.8404, 0.9619], ["O", 0.1968, 0.325, 0.8474], ["Tm", 0.2447, 0.0965, 0.7497], ["O", 0.2047, 0.0311, 0.8455], ["O", 0.3804, 0.0132, 0.7245], ["O", 0.3456, 0.6727, 0.963], ["Tm", 0.5083, 0.6716, 0.9317], ["O", 0.1557, 0.3368, 0.6639], ["Tm", 0.0919, 0.1206, 0.873], ["O", 0.4927, 0.0098, 0.665], ["O", 0.8286, 0.1618, 0.6636], ["O", 0.1531, 0.3298, 0.9632], ["O", 0.3987, 0.7341, 0.8977], ["O", 0.0207, 0.6639, 0.9047], ["Zr", 0.4008, 0.1835, 0.8269], ["O", 0.3193, 0.4858, 0.713], ["O", 0.3477, 0.8446, 0.842], ["O", 0.5328, 0.1929, 0.9083], ["Zr", 0.8378, 0.9435, 0.9246], ["O", 0.698, 0.754, 0.9031], ["O", 0.5217, 0.8557, 0.7218], ["Zr", 0.4856, 0.9445, 0.8782], ["O", 0.3378, 0.6759, 0.666], ["O", 0.1758, 0.8479, 0.6666], ["Tm", 0.1818, 0.9961, 0.9316], ["O", 0.6974, 0.18, 0.7901], ["O", 0.2668, 0.1981, 0.9058], ["Tm", 0.5332, 0.6686, 0.6933], ["O", 0.8296, 0.3406, 0.914], ["O", 0.484, 0.6309, 0.8452], ["O", 0.836, 0.1727, 0.9632], ["O", 0.8372, 0.7694, 0.8494], ["O", 0.4096, 0.0995, 0.7852], ["O", 0.284, 0.9034, 0.8997], ["Zr", 0.7702, 0.1026, 0.8242], ["O", 0.6615, 0.8331, 0.6632], ["O", 0.1906, 0.6754, 0.72], ["O", 0.6782, 0.4826, 0.9044]]}, "structure_after_r2scan": {"lattice_angstrom": [[9.228, 5.328, 0.0], [-9.228, 5.328, 0.0], [0.0, 0.0, 43.776]], "sites_fractional": [["Si", 0.9998, 0.5014, 0.6255], ["Si", 0.1675, 0.8363, 0.6274], ["Si", 0.9965, 0.9991, 0.6245], ["Si", 0.1615, 0.3337, 0.6249], ["Si", 0.3342, 0.6693, 0.6265], ["Si", 0.3373, 0.1689, 0.6251], ["Si", 0.4973, 0.4963, 0.6262], ["Si", 0.6671, 0.8351, 0.6265], ["Si", 0.5008, 0.0035, 0.6265], ["Si", 0.6699, 0.3379, 0.6261], ["Si", 0.8363, 0.6692, 0.6276], ["Si", 0.8301, 0.1657, 0.6264], ["C", 0.1683, 0.67, 0.6125], ["C", 0.3332, 0.0006, 0.6121], ["C", 0.1673, 0.1682, 0.6123], ["C", 0.3318, 0.5011, 0.6123], ["C", 0.4996, 0.8355, 0.6124], ["C", 0.5012, 0.3346, 0.611], ["C", 0.6662, 0.6655, 0.6131], ["C", 0.8319, 0.0004, 0.611], ["C", 0.6656, 0.1681, 0.6118], ["C", 0.8354, 0.5039, 0.6119], ["C", 0.0016, 0.8345, 0.6118], ["C", 0.9972, 0.3335, 0.6113], ["Si", 0.1672, 0.6677, 0.5689], ["Si", 0.3332, 0.9998, 0.5687], ["Si", 0.1668, 0.167, 0.5686], ["Si", 0.333, 0.5005, 0.5687], ["Si", 0.4998, 0.8338, 0.5689], ["Si", 0.5005, 0.3337, 0.5684], ["Si", 0.6668, 0.6661, 0.5692], ["Si", 0.8326, 0.9998, 0.5684], ["Si", 0.6663, 0.1666, 0.5688], ["Si", 0.8336, 0.5009, 0.5688], ["Si", 0.0003, 0.833, 0.5687], ["Si", 0.9991, 0.333, 0.5684], ["C", 0.1667, 0.5, 0.5542], ["C", 0.3333, 0.8333, 0.5542], ["C", 0.1667, 1.0, 0.5542], ["C", 0.3333, 0.3333, 0.5542], ["C", 0.5, 0.6667, 0.5542], ["C", 0.5, 0.1667, 0.5542], ["C", 0.6667, 0.5, 0.5542], ["C", 0.8333, 0.8333, 0.5542], ["C", 0.6667, 1.0, 0.5542], ["C", 0.8333, 0.3333, 0.5542], ["C", 0.0, 0.6667, 0.5542], ["C", 0.0, 0.1667, 0.5542], ["Si", 0.1667, 0.5, 0.511], ["Si", 0.3333, 0.8333, 0.511], ["Si", 0.1667, 1.0, 0.511], ["Si", 0.3333, 0.3333, 0.511], ["Si", 0.5, 0.6667, 0.511], ["Si", 0.5, 0.1667, 0.511], ["Si", 0.6667, 0.5, 0.511], ["Si", 0.8333, 0.8333, 0.511], ["Si", 0.6667, 1.0, 0.511], ["Si", 0.8333, 0.3333, 0.511], ["Si", 0.0, 0.6667, 0.511], ["Si", 0.0, 0.1667, 0.511], ["C", 0.1667, 0.6667, 0.4966], ["C", 0.3333, 0.0, 0.4966], ["C", 0.1667, 0.1667, 0.4966], ["C", 0.3333, 0.5, 0.4966], ["C", 0.5, 0.8333, 0.4966], ["C", 0.5, 0.3333, 0.4966], ["C", 0.6667, 0.6667, 0.4966], ["C", 0.8333, 0.0, 0.4966], ["C", 0.6667, 0.1667, 0.4966], ["C", 0.8333, 0.5, 0.4966], ["C", 0.0, 0.8333, 0.4966], ["C", 0.0, 0.3333, 0.4966], ["Si", 0.1667, 0.6667, 0.4535], ["Si", 0.3333, 0.0, 0.4535], ["Si", 0.1667, 0.1667, 0.4535], ["Si", 0.3333, 0.5, 0.4535], ["Si", 0.5, 0.8333, 0.4535], ["Si", 0.5, 0.3333, 0.4535], ["Si", 0.6667, 0.6667, 0.4535], ["Si", 0.8333, 0.0, 0.4535], ["Si", 0.6667, 0.1667, 0.4535], ["Si", 0.8333, 0.5, 0.4535], ["Si", 0.0, 0.8333, 0.4535], ["Si", 0.0, 0.3333, 0.4535], ["C", 1.0, 0.5, 0.4392], ["C", 0.1667, 0.8333, 0.4392], ["C", 0.0, 0.0, 0.4392], ["C", 0.1667, 0.3333, 0.4392], ["C", 0.3333, 0.6667, 0.4392], ["C", 0.3333, 0.1667, 0.4392], ["C", 0.5, 0.5, 0.4392], ["C", 0.6667, 0.8333, 0.4392], ["C", 0.5, 1.0, 0.4392], ["C", 0.6667, 0.3333, 0.4392], ["C", 0.8333, 0.6667, 0.4392], ["C", 0.8333, 0.1667, 0.4392], ["Si", 1.0, 0.5, 0.3959], ["Si", 0.1667, 0.8333, 0.3959], ["Si", 0.0, 0.0, 0.3959], ["Si", 0.1667, 0.3333, 0.3959], ["Si", 0.3333, 0.6667, 0.3959], ["Si", 0.3333, 0.1667, 0.3959], ["Si", 0.5, 0.5, 0.3959], ["Si", 0.6667, 0.8333, 0.3959], ["Si", 0.5, 1.0, 0.3959], ["Si", 0.6667, 0.3333, 0.3959], ["Si", 0.8333, 0.6667, 0.3959], ["Si", 0.8333, 0.1667, 0.3959], ["C", 0.1667, 0.6667, 0.3815], ["C", 0.3333, 0.0, 0.3815], ["C", 0.1667, 0.1667, 0.3815], ["C", 0.3333, 0.5, 0.3815], ["C", 0.5, 0.8333, 0.3815], ["C", 0.5, 0.3333, 0.3815], ["C", 0.6667, 0.6667, 0.3815], ["C", 0.8333, 0.0, 0.3815], ["C", 0.6667, 0.1667, 0.3815], ["C", 0.8333, 0.5, 0.3815], ["C", 0.0, 0.8333, 0.3815], ["C", 0.0, 0.3333, 0.3815], ["H", 0.1667, 0.6667, 0.3571], ["H", 0.3333, 0.0, 0.3571], ["H", 0.1667, 0.1667, 0.3571], ["H", 0.3333, 0.5, 0.3571], ["H", 0.5, 0.8333, 0.3571], ["H", 0.5, 0.3333, 0.3571], ["H", 0.6667, 0.6667, 0.3571], ["H", 0.8333, 0.0, 0.3571], ["H", 0.6667, 0.1667, 0.3571], ["H", 0.8333, 0.5, 0.3571], ["H", 0.0, 0.8333, 0.3571], ["H", 0.0, 0.3333, 0.3571], ["Si", 0.0003, 0.4983, 0.9997], ["Si", 0.1662, 0.8296, 0.0001], ["Si", 0.9986, 0.9966, 0.9991], ["Si", 0.1642, 0.3298, 0.9998], ["Si", 0.3343, 0.6643, 0.0002], ["Si", 0.3341, 0.1657, 0.9996], ["Si", 0.4976, 0.4949, 0.9989], ["Si", 0.6677, 0.8322, 0.9996], ["Si", 0.4959, 0.9957, 0.0014], ["Si", 0.6661, 0.3332, 0.0002], ["Si", 0.8329, 0.6652, 0.9997], ["Si", 0.8323, 0.1643, 0.0012], ["C", 0.1667, 0.6636, 0.0141], ["C", 0.3308, 0.9981, 0.0146], ["C", 0.1659, 0.1638, 0.0136], ["C", 0.3325, 0.4965, 0.0138], ["C", 0.5007, 0.8311, 0.0144], ["C", 0.4997, 0.3317, 0.0141], ["C", 0.6648, 0.6636, 0.0134], ["C", 0.8335, 0.9982, 0.0141], ["C", 0.6654, 0.1653, 0.0144], ["C", 0.8339, 0.4988, 0.014], ["C", 0.9995, 0.8314, 0.0139], ["C", 0.9987, 0.3319, 0.0144], ["Si", 0.1664, 0.6659, 0.0574], ["Si", 0.3324, 0.9998, 0.0575], ["Si", 0.1664, 0.1659, 0.0571], ["Si", 0.3333, 0.4992, 0.0572], ["Si", 0.5003, 0.8327, 0.0575], ["Si", 0.4998, 0.3331, 0.0574], ["Si", 0.666, 0.6659, 0.057], ["Si", 0.8334, 0.9995, 0.0574], ["Si", 0.6665, 0.1667, 0.0576], ["Si", 0.8336, 0.4998, 0.0573], ["Si", 1.0, 0.8332, 0.0572], ["Si", 0.9998, 0.3334, 0.0575], ["C", 0.1667, 0.5, 0.0718], ["C", 0.3333, 0.8333, 0.0718], ["C", 0.1667, 1.0, 0.0718], ["C", 0.3333, 0.3333, 0.0718], ["C", 0.5, 0.6667, 0.0718], ["C", 0.5, 0.1667, 0.0718], ["C", 0.6667, 0.5, 0.0718], ["C", 0.8333, 0.8333, 0.0718], ["C", 0.6667, 1.0, 0.0718], ["C", 0.8333, 0.3333, 0.0718], ["C", 0.0, 0.6667, 0.0718], ["C", 0.0, 0.1667, 0.0718], ["Si", 0.1667, 0.5, 0.115], ["Si", 0.3333, 0.8333, 0.115], ["Si", 0.1667, 1.0, 0.115], ["Si", 0.3333, 0.3333, 0.115], ["Si", 0.5, 0.6667, 0.115], ["Si", 0.5, 0.1667, 0.115], ["Si", 0.6667, 0.5, 0.115], ["Si", 0.8333, 0.8333, 0.115], ["Si", 0.6667, 1.0, 0.115], ["Si", 0.8333, 0.3333, 0.115], ["Si", 0.0, 0.6667, 0.115], ["Si", 0.0, 0.1667, 0.115], ["C", 0.1667, 0.6667, 0.1294], ["C", 0.3333, 0.0, 0.1294], ["C", 0.1667, 0.1667, 0.1294], ["C", 0.3333, 0.5, 0.1294], ["C", 0.5, 0.8333, 0.1294], ["C", 0.5, 0.3333, 0.1294], ["C", 0.6667, 0.6667, 0.1294], ["C", 0.8333, 0.0, 0.1294], ["C", 0.6667, 0.1667, 0.1294], ["C", 0.8333, 0.5, 0.1294], ["C", 0.0, 0.8333, 0.1294], ["C", 0.0, 0.3333, 0.1294], ["Si", 0.1667, 0.6667, 0.1726], ["Si", 0.3333, 0.0, 0.1726], ["Si", 0.1667, 0.1667, 0.1726], ["Si", 0.3333, 0.5, 0.1726], ["Si", 0.5, 0.8333, 0.1726], ["Si", 0.5, 0.3333, 0.1726], ["Si", 0.6667, 0.6667, 0.1726], ["Si", 0.8333, 0.0, 0.1726], ["Si", 0.6667, 0.1667, 0.1726], ["Si", 0.8333, 0.5, 0.1726], ["Si", 0.0, 0.8333, 0.1726], ["Si", 0.0, 0.3333, 0.1726], ["C", 1.0, 0.5, 0.1868], ["C", 0.1667, 0.8333, 0.1868], ["C", 0.0, 0.0, 0.1868], ["C", 0.1667, 0.3333, 0.1868], ["C", 0.3333, 0.6667, 0.1868], ["C", 0.3333, 0.1667, 0.1868], ["C", 0.5, 0.5, 0.1868], ["C", 0.6667, 0.8333, 0.1868], ["C", 0.5, 1.0, 0.1868], ["C", 0.6667, 0.3333, 0.1868], ["C", 0.8333, 0.6667, 0.1868], ["C", 0.8333, 0.1667, 0.1868], ["Si", 1.0, 0.5, 0.2301], ["Si", 0.1667, 0.8333, 0.2301], ["Si", 0.0, 0.0, 0.2301], ["Si", 0.1667, 0.3333, 0.2301], ["Si", 0.3333, 0.6667, 0.2301], ["Si", 0.3333, 0.1667, 0.2301], ["Si", 0.5, 0.5, 0.2301], ["Si", 0.6667, 0.8333, 0.2301], ["Si", 0.5, 1.0, 0.2301], ["Si", 0.6667, 0.3333, 0.2301], ["Si", 0.8333, 0.6667, 0.2301], ["Si", 0.8333, 0.1667, 0.2301], ["C", 0.1667, 0.6667, 0.2445], ["C", 0.3333, 0.0, 0.2445], ["C", 0.1667, 0.1667, 0.2445], ["C", 0.3333, 0.5, 0.2445], ["C", 0.5, 0.8333, 0.2445], ["C", 0.5, 0.3333, 0.2445], ["C", 0.6667, 0.6667, 0.2445], ["C", 0.8333, 0.0, 0.2445], ["C", 0.6667, 0.1667, 0.2445], ["C", 0.8333, 0.5, 0.2445], ["C", 0.0, 0.8333, 0.2445], ["C", 0.0, 0.3333, 0.2445], ["H", 0.1667, 0.6667, 0.2689], ["H", 0.3333, 0.0, 0.2689], ["H", 0.1667, 0.1667, 0.2689], ["H", 0.3333, 0.5, 0.2689], ["H", 0.5, 0.8333, 0.2689], ["H", 0.5, 0.3333, 0.2689], ["H", 0.6667, 0.6667, 0.2689], ["H", 0.8333, 0.0, 0.2689], ["H", 0.6667, 0.1667, 0.2689], ["H", 0.8333, 0.5, 0.2689], ["H", 0.0, 0.8333, 0.2689], ["H", 0.0, 0.3333, 0.2689], ["O", 0.6442, 0.9903, 0.9099], ["O", 0.6002, 0.8973, 0.7859], ["O", 0.8281, 0.8575, 0.7134], ["O", 0.3385, 0.1698, 0.9619], ["O", 0.9377, 0.0529, 0.8297], ["O", 0.8208, 0.2578, 0.8495], ["O", 0.6681, 0.3352, 0.9622], ["O", 0.0979, 0.0386, 0.7871], ["O", 0.0792, 0.8421, 0.7373], ["Zr", 0.6465, 0.5962, 0.8661], ["O", 0.9464, 0.1384, 0.9067], ["Zr", 0.1185, 0.71, 0.7633], ["O", 0.3579, 0.3044, 0.7966], ["O", 0.1402, 0.5622, 0.8477], ["O", 0.3511, 0.178, 0.6631], ["Zr", 0.8577, 0.274, 0.755], ["Zr", 0.0058, 0.3151, 0.932], ["O", 0.8062, 0.5004, 0.8498], ["Zr", 0.4465, 0.3246, 0.9247], ["O", 0.5232, 0.3571, 0.8518], ["O", 0.9937, 0.9881, 0.9613], ["Tm", 0.2066, 0.6901, 0.9286], ["O", 0.0427, 0.7289, 0.8089], ["O", 0.7972, 0.786, 0.783], ["Zr", 0.3544, 0.847, 0.6961], ["Zr", 0.6793, 0.3116, 0.8709], ["O", 0.1553, 0.4723, 0.9078], ["Zr", 0.6459, 0.1415, 0.9376], ["O", 0.9648, 0.4969, 0.7693], ["Tm", 0.1204, 0.7673, 0.8606], ["Zr", 0.9953, 0.8489, 0.6925], ["O", 0.5722, 0.6256, 0.7401], ["Tm", 0.543, 0.2046, 0.695], ["O", 0.1788, 0.2863, 0.7575], ["O", 0.6723, 0.3452, 0.6626], ["Zr", 0.4329, 0.7541, 0.8136], ["O", 0.1697, 0.8247, 0.9628], ["Zr", 0.5185, 0.0201, 0.7616], ["Zr", 0.2811, 0.508, 0.8692], ["O", 0.4188, 0.2913, 0.7252], ["Zr", 0.131, 0.4875, 0.6943], ["O", 0.0133, 0.5057, 0.6626], ["O", 0.4912, 0.4851, 0.9609], ["Tm", 0.948, 0.4615, 0.8213], ["O", 0.4753, 0.4796, 0.6639], ["Zr", 0.3873, 0.4525, 0.7594], ["Zr", 0.1244, 0.2305, 0.8015], ["Tm", 0.9083, 0.0924, 0.6979], ["O", 0.9926, 0.92, 0.9028], ["O", 0.0001, 0.4966, 0.9609], ["Zr", 0.7071, 0.8405, 0.751], ["O", 0.3476, 0.5675, 0.7884], ["O", 0.3233, 0.8078, 0.7775], ["O", 0.6062, 0.9133, 0.8454], ["O", 0.1273, 0.1012, 0.7086], ["O", 0.8342, 0.6596, 0.9623], ["O", 0.5269, 0.1173, 0.8495], ["Zr", 0.8434, 0.5261, 0.9316], ["O", 0.8193, 0.0656, 0.7457], ["O", 0.4935, 0.9973, 0.9644], ["O", 0.9603, 0.2757, 0.7973], ["O", 0.662, 0.2003, 0.7335], ["O", 0.9886, 0.9921, 0.6619], ["Zr", 0.2922, 0.292, 0.6908], ["O", 0.9816, 0.3184, 0.7166], ["Zr", 0.9498, 0.862, 0.8126], ["O", 0.43, 0.4825, 0.8997], ["O", 0.8583, 0.6874, 0.6651], ["O", 0.6753, 0.8327, 0.9618], ["O", 0.1922, 0.3129, 0.8471], ["Tm", 0.2397, 0.0891, 0.7495], ["O", 0.1867, 0.0123, 0.8444], ["O", 0.3765, 0.0073, 0.7241], ["O", 0.3408, 0.6663, 0.9629], ["Tm", 0.5021, 0.6638, 0.9317], ["O", 0.1537, 0.3333, 0.6634], ["Tm", 0.0816, 0.1084, 0.8728], ["O", 0.4887, 0.0049, 0.6647], ["O", 0.8261, 0.1593, 0.6629], ["O", 0.1483, 0.3233, 0.9628], ["O", 0.3869, 0.7201, 0.8977], ["O", 0.0071, 0.6457, 0.9048], ["Zr", 0.3877, 0.169, 0.8267], ["O", 0.3148, 0.4797, 0.7128], ["O", 0.3333, 0.8272, 0.8424], ["O", 0.5231, 0.1815, 0.9084], ["Zr", 0.8329, 0.9308, 0.9251], ["O", 0.693, 0.7444, 0.903], ["O", 0.5155, 0.8475, 0.7212], ["Zr", 0.4711, 0.9306, 0.8785], ["O", 0.336, 0.6719, 0.6657], ["O", 0.1722, 0.8438, 0.6661], ["Tm", 0.1766, 0.9881, 0.932], ["O", 0.6905, 0.171, 0.7896], ["O", 0.2606, 0.1876, 0.9051], ["Tm", 0.5314, 0.6641, 0.693], ["O", 0.8207, 0.3273, 0.9136], ["O", 0.4768, 0.6198, 0.8451], ["O", 0.8294, 0.1648, 0.963], ["O", 0.8291, 0.757, 0.8487], ["O", 0.4025, 0.0878, 0.7851], ["O", 0.2702, 0.888, 0.8997], ["Zr", 0.7606, 0.0866, 0.8232], ["O", 0.661, 0.832, 0.6631], ["O", 0.1852, 0.6679, 0.7195], ["O", 0.667, 0.4687, 0.9041]]}, "definitions": "The barrier for holes is the channel's valence edge less the insulator's, and that for electrons is the insulator's conduction edge less the channel's. By our own rule, the glass's valence edge passes over one filled level for every 20 anions, which in oxides usually puts it 0.2 to 0.7 eV under the highest, and with nitrogen can put it further. Its conduction edge passes over up to as many empty levels that are spread over fewer than ten atoms.", "run_times": ["r²SCAN and HSE06 on the channel's crystal in our DFT code (8 atoms): 8 s on 16 vCPUs (Intel Xeon).", "melt, quench and vibrations of the glass with PET-MAD, 6 runs (97 atoms): 1,408 to 1,802 s each on 4 vCPUs (AMD EPYC).", "r²SCAN relaxation of the glass in our DFT code, 6 runs (97 atoms): 163 to 649 s each on 16 vCPUs (Intel Xeon).", "levels of the glass in our DFT code, once with HSE06 and twice with dielectric-dependent PBE0, 6 runs (97 atoms): 340 to 589 s each on 16 vCPUs (Intel Xeon).", "melt and quench of the insulator on the channel with PET-MAD, 10 runs (274 atoms): 843 to 2,779 s each on 16 vCPUs (AMD EPYC, Intel Xeon).", "r²SCAN relaxation of the stack in our DFT code, 10 runs (370 atoms): 366 to 692 s each on 16 vCPUs (Intel Xeon)."]}